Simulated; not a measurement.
{"formula": "NaAg2CeCl8", "space_group": "P2/m", "property": "band gap", "method": {"name": "HSE06, without phonons or spin–orbit coupling", "program": "dft", "known_error": "We have no test on such magnets, and in our tests on 44 magnetic insulators of 3d metals HSE06 missed the measured gap by 0.7 eV on average."}, "notes": ["Whether the gap is direct is judged in the zone of the magnetic cell, which is twice as large as the crystal's primitive cell and folds its bands.", "The remaining notes are on the crystal's structure and ground state.", "r²SCAN+rVV10 can choose the wrong magnetic order, or give one to a crystal that really has none."], "caution": "The crystal's structure or ground state is in some doubt; see the notes after the results.", "structure": {"cell": {"a": 6.083, "b": 7.798, "c": 6.531, "beta": 94.06}, "sites": [["Na", "1a", 0, 0, 0], ["Ag", "2l", 0.5, 0.2361, 0.5], ["Ce", "1b", 0, 0.5, 0], ["Cl", "2m", 0.2537, 0, 0.3579], ["Cl", "2n", 0.271, 0.5, 0.3502], ["Cl", "4o", 0.2399, 0.2621, 0.8477]], "relaxed_in": "r²SCAN+rVV10", "starting_structure": "a calculated one from the Alexandria database"}, "values": {"band_gap_eV": 0.3, "gap_type": "indirect", "least_direct_gap_eV": 0.47, "sizes_of_the_largest_moments_within_atomic_spheres_μB": {"Ag": 0.21, "Cl": 0.16}}, "ground_state": {"method": "r²SCAN+rVV10", "program": "dft", "energy_above_hull_meV_per_atom": 42, "band_gap_eV": 0.1, "magnetic_order": "antiferromagnetic", "kind_of_order_is_decided_in_this_method": false}, "notes_on_the_results": {"notes": ["The remaining notes are on the crystal's structure and ground state.", "The magnetic order is undecided, since the lowest states are too close to rank with confidence."]}, "run_times": {"this_property": ["HSE06 single point with band energies, 2 runs (24 atoms, 18 k-points, spin-polarised): 15 min (bands at 6 k-points) and 16 min (bands at 8 k-points) on 32 vCPUs (Intel Xeon).", "PBEsol+U single point (24 atoms, 4 k-points, spin-polarised): 24 s on 4 vCPUs (Intel Xeon).", "HSE06 single point (24 atoms, 18 k-points, spin-polarised): 5.7 min on 32 vCPUs (Intel Xeon).", "Together these used 19 vCPU-hours."]}}